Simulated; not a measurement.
{"property": "XPS core-level shifts at a defect", "host": "rock-salt MgO", "formula": "MgO", "space_group": "Fm-3m", "defect": "a vacancy of Mg next to a vacancy of O", "symbol": "v_Mg–v_O(-2)", "charge": -2, "series": ["Core-level shifts of the host's atoms around native defects in rock-salt MgO"], "method": "Every value is calculated by DFT, and not measured, in the plane-wave PAW program VASP 6.6.1. The cell has 160 sites, on a lattice from r²SCAN in our DFT code, with one mean-value k-point, a cutoff of 410 eV and the PAW files Mg_GW and O. The start is the lowest state of this charge in an earlier search of many sites, shapes and spins, in r²SCAN and HSE06. Its relaxation is in the meta-GGA r²SCAN, as a closed shell. That state's bonds, charges and core levels are used to choose at most three atoms, within 5.5 Å of the defect. On that structure, r²SCAN, the screened hybrid HSE06 and the GGA PBEsol give each one's binding energy as the difference of two total energies (ΔSCF), without and with a whole core hole. Its electron leaves the cell, the valence electrons relax, and the atoms and the other core electrons are held. The hole has no spin, and there is no spin–orbit coupling. Such an energy holds a constant of the PAW file, so only its shift is given, from a reference in the same supercell. Our own code aligns each cell with the perfect one by its far atoms' core levels, and takes out the potential of a charged defect's images, as Kumagai and Oba's point charges (Phys. Rev. B 89, 195205) in the crystal's calculated static permittivity. Bader charges are from critic2, with the smooth valence density summed in the whole density's basins, so they can differ from all-electron ones. The warm-ups start from neutral atoms' density, which in a charged cell draws a harmless warning from VASP's mixer (BRMIX).", "definitions": "A positive shift is to a higher binding energy. It's that between two peaks of one sample, with one Fermi level, in the limit of few defects. A defect that moves the Fermi level also moves all the peaks together, which isn't counted. A charged defect's own potential is counted, with no screening by free carriers or by a nearby defect of the other sign. The initial-state part is from the Kohn–Sham core level in the ground state, and the screening part is the rest, which is negative where the electrons screen the hole better than at the reference. The final state is the one that an SCF with a closed shell reached, and there are no satellites, widths or intensities. Few atoms lie beside a dilute defect, so a shift doesn't show that its peak could be seen. A small v is a vacancy.", "lab_check": "This method missed its lab check, whose mark was a mean miss of 25%. On 36 shifts of a host's atom with one or two known bonds changed, r²SCAN's mean miss was 0.63 eV, or 56% of the measured shifts' mean size (59% in HSE06 and 52% in PBEsol). Of the 34 that were measured at 0.3 eV or more, it gave 33 the right sign and 1 almost no shift, but it gave the smaller shift of Si–H in silicon the wrong sign. All are lines of O, C, Si, Ge or As, so no metal's line was checked, and none was measured at a lone defect in a bulk crystal. They are of the same bond at a surface, at an interface or in a film, where its strain, screening and charge differ. Our shift was too large in 13 of the 14 where our defect was charged (mostly O–H), and too small in 15 of the 22 where it was neutral. On 6 shifts between two forms of a guest, mostly in heavily doped or implanted samples, r²SCAN's mean miss was 2.55 eV (89%), with every sign right. Most of that miss is from two shifts in SiO₂ between forms of opposite charge, which it made about 2.5 times too large.", "known_error": "In our tests in r²SCAN, a cell about twice as large moved 35 shifts at 16 charged defects by a mean 0.02 eV (1.5% of their mean size) and at most 0.08, and 12 shifts at 6 neutral ones by a mean 0.04 eV (6%) and at most 0.15, at a deep defect in silicon. A cutoff of 600 eV with harder PAW files for the light elements moved 20 shifts by a mean 0.01 eV (0.7%). Like atoms' core levels in the perfect cells differ by up to 0.04 eV, and mostly by under 0.01, so a shift of under 0.1 eV means little. Searching 61 defects again, with three times the random moves, found a lower state at 7 of their 183 stable charges (4%).", "notes": ["In r²SCAN 1.19 electrons lie in Bader basins with no nucleus, in the vacancy or in bonds, and no atom's charge counts them.", "In our test on one pair of gas molecules, the frozen core of this PAW file for Mg made the Mg 2p shift 13% larger than all-electron ΔSCF's in PySCF."], "lines": [{"line": "Mg 2p", "atom": "Mg5", "which": "the Mg whose bonds the defect changes most, or one of several such, which is on or near a site of its own, 2.1 Å from the nearest part of the defect", "neighbours_in_r²SCAN": "5 O at 2.13 Å", "Bader_charge_in_r²SCAN_e": 1.61, "against": "the line of Mg in the perfect crystal", "shift_eV": {"r²SCAN": -1.29, "HSE06": -1.26, "PBEsol": -1.17}, "agreement_between_methods": "The three methods agree on the sign. They span 0.12 eV, or 10% of their mean size.", "parts_in_r²SCAN_eV": {"initial_state": -0.84, "screening": -0.45}, "alignment_and_images_included_in_r²SCAN_eV": -0.78, "reference_sites_in_r²SCAN": [{"neighbours": "6 O at 2.10 Å", "Bader_charge_e": 1.67}]}, {"line": "O 1s", "atom": "O6", "which": "the O whose bonds the defect changes most, or one of several such, which is on or near a site of its own, 2.2 Å from the nearest part of the defect", "neighbours_in_r²SCAN": "5 Mg at 1.98 to 2.05 Å", "Bader_charge_in_r²SCAN_e": -1.64, "against": "the line of O in the perfect crystal", "shift_eV": {"r²SCAN": -1.45, "HSE06": -1.43, "PBEsol": -1.4}, "agreement_between_methods": "The three methods agree on the sign. They span 0.05 eV, or 4% of their mean size.", "parts_in_r²SCAN_eV": {"initial_state": -1.53, "screening": 0.08}, "alignment_and_images_included_in_r²SCAN_eV": -0.78, "reference_sites_in_r²SCAN": [{"neighbours": "6 Mg at 2.10 Å", "Bader_charge_e": -1.67}]}], "structure_in_r²SCAN": {"shape": "A 6-fold site of Mg is empty. A 6-fold site of O is empty. The two empty sites are 2.10 Å apart.", "largest_force_eV_per_Å": 0.01, "nearest_and_most_shifted_atoms": {"columns": "atom, x, y and z (Å from the defect's middle), Bader charge (e), and initial-state shift (eV; Mg 2p and O 1s) from its own site in the perfect crystal, or for one of the defect's own atoms from its reference", "rows": ["Mg1 0.989 0.000 -2.065 +1.62 -0.77", "Mg2 0.987 0.000 2.066 +1.62 -0.77", "Mg3 0.989 -2.069 0.000 +1.62 -0.77", "Mg4 0.989 2.069 0.000 +1.62 -0.77", "Mg5 3.124 0.000 0.001 +1.61 -0.84", "O6 -3.294 0.000 -0.001 -1.64 -1.53", "O7 -1.050 0.000 2.248 -1.65 -1.53", "O8 -1.050 0.000 -2.249 -1.65 -1.53", "O9 -1.050 2.250 -0.001 -1.65 -1.53", "O10 -1.049 -2.250 -0.001 -1.65 -1.53", "Mg11 -1.048 2.035 2.033 +1.67 -0.82", "Mg12 -3.085 0.000 2.034 +1.67 -0.80", "Mg13 -3.084 0.000 -2.036 +1.67 -0.81", "Mg14 -1.049 -2.035 2.034 +1.67 -0.82", "Mg15 -1.048 2.035 -2.034 +1.67 -0.82", "Mg16 -3.085 -2.035 -0.001 +1.67 -0.80", "Mg17 -1.054 0.000 4.224 +1.66 -0.92", "Mg18 -1.050 0.000 -4.225 +1.66 -0.92", "Mg19 -1.053 -4.225 -0.001 +1.66 -0.91"]}, "primitive_cell_Å": ["2.1019 -2.1019 0.0000", "-2.1019 0.0000 -2.1019", "2.1019 2.1019 0.0000"], "supercell_matrix": [[1, 4, 5], [-1, -2, 3], [3, -2, -1]], "nearest_image_Å": 12.6}, "run_times": ["r²SCAN relaxation in VASP, with core levels and a triplet's single point (158 atoms): 481 s on 16 vCPUs (Intel Xeon).", "r²SCAN relaxation of the perfect cell in VASP, with core levels and Bader charges (160 atoms): 262 s on 16 vCPUs (AMD EPYC).", "r²SCAN single point in VASP, and its Bader charges in critic2, 2 runs (158 to 160 atoms): 295 to 300 s each on 16 vCPUs (AMD EPYC).", "r²SCAN single points without a core hole and with each, in VASP, from a semilocal warm-up, 3 runs (158 to 160 atoms): 244 to 632 s each on 16 vCPUs (AMD EPYC).", "HSE06 single point without a core hole, in VASP, from a semilocal warm-up, 2 runs (158 to 160 atoms): 410 to 462 s each on 16 vCPUs (AMD EPYC).", "HSE06 single point with a core hole, in VASP, from a semilocal warm-up, 4 runs (158 to 160 atoms): 546 to 877 s each on 16 vCPUs (AMD EPYC).", "PBEsol single points without a core hole and with each, in VASP, from a semilocal warm-up, 3 runs (158 to 160 atoms): 115 to 170 s each on 16 vCPUs (AMD EPYC).", "PBEsol single point without a core hole, in VASP, from a semilocal warm-up (160 atoms): 59 s on 16 vCPUs (AMD EPYC)."]}